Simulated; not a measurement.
{"formula": "C4H12CuN2O6", "space_group": "C2/c", "property": "band gap", "method": {"name": "HSE06, without phonons or spin–orbit coupling", "program": "dft", "known_error": "In our tests on nine magnetic oxides of copper, HSE06's gap was always wider than the measured one, by 1.4 eV on average."}, "notes": ["Whether the gap is direct is judged in the zone of the magnetic cell, which is twice as large as the crystal's primitive cell and folds its bands.", "Excitations within a partly filled d shell can absorb light far below this gap.", "The remaining notes are on the crystal's structure and ground state.", "r²SCAN binds monovalent Cu in oxides too weakly against divalent Cu and the metal, by about 0.1 eV for each Cu atom in our test against measurement. So it makes Cu₂O unstable against CuO and Cu, though the real one is stable.", "r²SCAN+rVV10 can choose the wrong magnetic order, or give one to a crystal that really has none."], "structure": {"cell": {"a": 13.846, "b": 5.43, "c": 11.295, "beta": 111.67}, "sites": [["N", "8f", 0.1243, 0.0823, 0.8854], ["H", "8f", 0.0409, 0.2875, 0.1381], ["H", "8f", 0.0581, 0.1404, 0.8967], ["H", "8f", 0.1157, 0.114, 0.7931], ["H", "8f", 0.1503, 0.0152, 0.1363], ["H", "8f", 0.1335, 0.1018, 0.4044], ["H", "8f", 0.1409, 0.4249, 0.2688], ["Cu", "4c", 0.25, 0.25, 0], ["C", "8f", 0.1212, 0.3549, 0.1719], ["C", "8f", 0.1227, 0.4274, 0.5882], ["O", "8f", 0.0774, 0.2346, 0.6029], ["O", "8f", 0.1657, 0.4458, 0.5077], ["O", "8f", 0.191, 0.1663, 0.1702]], "relaxed_in": "r²SCAN+rVV10", "starting_structure": "a measured one from the Crystallography Open Database"}, "values": {"band_gap_eV": 4.22, "gap_type": "indirect, but nearly direct", "least_direct_gap_eV": 4.24, "sizes_of_the_largest_moments_within_atomic_spheres_μB": {"Cu": 0.74}}, "ground_state": {"method": "r²SCAN+rVV10", "program": "dft", "energy_above_hull_meV_per_atom": 125, "band_gap_eV": 1.88, "magnetic_order": "antiferromagnetic"}, "notes_on_the_results": {"notes": ["The remaining notes are on the crystal's structure and ground state.", "Its volume ends 7% smaller than in the measured structure from which it began. The calculation leaves out thermal and zero-point expansion."]}, "run_times": {"this_property": ["HSE06 single point with band energies (100 atoms, 12 k-points, bands at 8 k-points, spin-polarised): 3.8 min on 32 vCPUs (Intel Xeon)."]}}